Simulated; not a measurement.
{"formula": "Ba3Nb2O8", "space_group": "R-3m", "property": "Seebeck coefficient against doping and temperature", "of": {"carriers": "electrons"}, "method": {"name": "Boltzmann equation at a constant relaxation time, on HSE06's bands with spin–orbit coupling, as our own script fitted them to its levels and r²SCAN's", "program": "The DFT code and BoltzTraP2 26.3.1", "known_error": "In our only tests with gaps over 1 eV in r²SCAN, on three oxides and TiCoSb, whose gaps reach 2.2 eV, it fell short of all 14 measured coefficients, typically by a third."}, "notes": ["BoltzTraP2 interpolated the bands from 100 k-points that symmetry leaves distinct, and misses further points near the edges by about 3 meV.", "Each mass is that of one parabolic band with as many electrons and the same conductivity or Seebeck coefficient.", "The values without an axis are for grains of all orientations side by side.", "While one sign of carrier conducts, the coefficient depends on how the relaxation time changes with energy, and not on its length. The second set of values has scattering in proportion to the density of states, which in doped crystals missed measurements by more, nearly always falling short, and sometimes had the wrong sign.", "Doping only moves the Fermi level in the static crystal's bands, which is crude at 10²¹ per cm³. Phonon drag and polarons are left out, and whether the crystal can be so doped or so heated isn't calculated.", "The remaining notes are on the crystal's structure and ground state.", "In a wide-gap oxide of Ti, V, Nb, Ta, Mo or W, the gap in r²SCAN is typically 0 to 15% below the measured edge of absorption, by our tests."], "caution": "Some of these results are doubtful; see the notes after them.", "values": {"net_doping_per_cm3": [1e+18, 1e+19, 1e+20, 1e+21], "seebeck_coefficient_microvolt_per_K": {"300 K": [-406, -219, -49, -73], "600 K": [-495, -299, -128, -106], "900 K": [-584, -388, -215, -130]}, "seebeck_coefficient_with_scattering_by_density_of_states_microvolt_per_K": {"300 K": [-357, -186, -26, 89], "600 K": [-452, -258, -66, 90], "900 K": [-507, -310, -120, 48]}, "seebeck_coefficient_by_axis_microvolt_per_K": {"a": {"300 K": [-409, -222, -46, -68], "600 K": [-493, -296, -121, -99], "900 K": [-576, -380, -206, -124]}, "c": {"300 K": [-399, -211, -57, -81], "600 K": [-501, -306, -148, -119], "900 K": [-604, -409, -240, -143]}}, "conductivity_over_relaxation_time_1e18_per_ohm_m_s": {"300 K": [0.063, 0.64, 7.8, 28], "600 K": [0.066, 0.66, 6.1, 26], "900 K": [0.049, 0.49, 4.3, 23]}, "conductivity_over_relaxation_time_by_axis_1e18_per_ohm_m_s": {"a": {"300 K": [0.071, 0.72, 8.8, 28], "600 K": [0.074, 0.74, 6.8, 26], "900 K": [0.054, 0.54, 4.6, 23]}, "c": {"300 K": [0.048, 0.48, 5.7, 29], "600 K": [0.049, 0.49, 4.7, 26], "900 K": [0.039, 0.39, 3.5, 23]}}, "fermi_level_above_the_conduction_band_bottom_eV": {"300 K": [-0.05, 0.02, 0.18, 0.37], "600 K": [-0.16, -0.04, 0.14, 0.34], "900 K": [-0.32, -0.13, 0.06, 0.3]}, "conductivity_mass_in_electron_masses": {"300 K": [0.45, 0.44, 0.36, 1.0], "600 K": [0.43, 0.43, 0.46, 1.1], "900 K": [0.57, 0.58, 0.66, 1.2]}, "seebeck_mass_in_electron_masses": {"300 K": [0.51, 0.52, 0.35, 2.5], "600 K": [0.51, 0.5, 0.53, 1.9], "900 K": [0.67, 0.68, 0.79, 1.7]}, "highest_power_factor_over_relaxation_time_1e10_W_per_m_K2_s": {"300 K": 15, "600 K": 29, "900 K": 38}, "doping_at_that_power_factor_per_cm3": {"300 K": 1e+21, "600 K": 1e+21, "900 K": 1e+21}, "seebeck_coefficient_at_that_power_factor_microvolt_per_K": {"300 K": -73, "600 K": -106, "900 K": -130}, "with_a_coefficient_of_at_least_100_microvolt_per_K": {"highest_power_factor_over_relaxation_time_1e10_W_per_m_K2_s": {"300 K": 3.9}, "doping_at_that_power_factor_per_cm3": {"300 K": 3e+19}, "seebeck_coefficient_at_that_power_factor_microvolt_per_K": {"300 K": -133}}, "gap_of_these_bands_eV": 6.15}, "structure": {"cell": {"a": 6.062, "c": 21.362}, "sites": [["Ba", "3a", 0, 0, 0], ["Ba", "6c", 0, 0, 0.1993], ["Nb", "6c", 0, 0, 0.4056], ["O", "6c", 0, 0, 0.3196], ["O", "18h", 0.1663, 0.8337, 0.5655]], "relaxed_in": "r²SCAN", "starting_structure": "a measured one from the Crystallography Open Database"}, "ground_state": {"method": "r²SCAN", "program": "dft", "energy_above_hull_meV_per_atom": 24, "magnetic_order": "none"}, "notes_on_the_results": {"notes": ["The bands are r²SCAN's, corrected by a fit to HSE06's own levels at 47 k-points. Near the edges the fit misses a point that is left out of it by about 19 meV, on average.", "The bands have a gap of 6.15 eV, against a gap of 5.27 eV in r²SCAN with spin–orbit coupling.", "Within 0.3 eV of their bottom, the conduction bands have minima at Γ (one valley). Near the conduction band's bottom the fit misses one of HSE06's own levels by 111 meV, so a valley there may be only the fit's, and the electrons' masses and coefficients may be well off.", "The highest power factor is sought among the dopings of 10¹⁷ to 10²¹ per cm³ that give the coefficient the carriers' own sign, and leave the Fermi level within 0.5 eV of the gap. At 300, 600 and 900 K it is still rising at one of those limits. At 300 K its coefficient is under 100 μV/K in size, so the carriers' own conduction of heat would leave a poor thermoelectric."]}, "run_times": {"this_property": ["r²SCAN+SOC single point with band energies, 6 runs (13 atoms, 50 k-points): from 17 s (bands at 6 k-points) to 64 s (bands at 87 k-points) on 16 vCPUs (AMD EPYC), summing to 3.1 min.", "Gaussian-process model of a hybrid's correction to the bands, 4 runs: 1 to 2 s each on 4 vCPUs, summing to 6 s.", "HSE06+SOC single point with band energies, 3 runs (13 atoms, 25 k-points, light settings): from 7.4 min (bands at 12 k-points) to 12 min (bands at 18 k-points) on 16 vCPUs, summing to 29 min.", "BoltzTraP2, band interpolation and Boltzmann transport (13 atoms, 18 bands, 100 irreducible k-points): 7 s on 4 vCPUs (AMD EPYC).", "BoltzTraP2, band interpolation and search for valleys (13 atoms, 18 bands, 100 irreducible k-points): 3 s on 4 vCPUs (AMD EPYC).", "Together these used 8.5 vCPU-hours."]}}